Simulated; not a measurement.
{"formula": "IrSb3", "space_group": "Im-3", "property": "large polarons", "method": {"name": "r²SCAN, by Fröhlich's model and Feynman's solution of it, from the band masses, the Born charges and the vibrations at Γ", "program": "dft", "known_error": "In our tests on six simple semiconductors and halides, the electrons' coupling lay within 20% of the value that follows from measurements in five (listed by Devreese, arXiv:cond-mat/0004497) and was half of it in CuCl (whose measured phonon we took from memory), and holes, edges of d or f bands and compounds of Pb, Bi or Po weren't tested."}, "notes": ["Spin–orbit coupling is left out. Where an edge is made of the levels of Ir or Sb, other than s levels, it can change that carrier's mass severalfold, and the other values change with the mass.", "Masses are in electron masses, at the polar phonons' energy from each band edge, and α is the Fröhlich coupling. The model leaves out short-range forces, which can trap a carrier whatever its α."], "caution": "Some of these results are doubtful; see the notes after them.", "structure": {"cell": {"a": 9.327}, "sites": [["Ir", "8c", 0.25, 0.25, 0.25], ["Sb", "24g", 0, 0.1534, 0.3397]], "relaxed_in": "r²SCAN", "starting_structure": "a measured one from the Crystallography Open Database"}, "values": {"electron_frohlich_coupling": 0.113, "electron_polaron_binding_meV": 2.4, "electron_polaron_mass_m_e": 0.15, "hole_frohlich_coupling": 0.066, "hole_polaron_binding_meV": 1.4, "hole_polaron_mass_m_e": 0.052, "mean_longitudinal_polar_phonon_meV": 21}, "ground_state": {"method": "r²SCAN", "program": "dft", "energy_above_hull_meV_per_atom": 0, "magnetic_order": "none"}, "notes_on_the_results": {"notes": ["ε∞ is 19.53 and ε₀ is 25.2, and 1/ε∞ − 1/ε₀, as a mean over directions, is 0.0115. The longitudinal polar modes that screen most lie between 14 and 26 meV.", "Electrons, at Γ: the conductivity mass is 0.15, and α uses ⟨√m⟩² = 0.15, over 3 bands. Summed over the polar modes, α is 0.11, and with a mean phonon of 21 meV the length √(ħ/2mω) is 34.8 Å. The polaron is bound by 2.4 meV, and its mass is 0.15. By direction and band, the masses run from about 0.037 to 0.43 or more, so one mass stands for them only roughly.", "Holes, at Γ: the conductivity mass is 0.051, and α uses ⟨√m⟩² = 0.051. Summed over the polar modes, α is 0.07, and with a mean phonon of 21 meV the length √(ħ/2mω) is 59.4 Å. The polaron is bound by 1.4 meV, and its mass is 0.052.", "With so narrow a calculated gap, ε∞ and a light band's mass can be far off, and the polarons' values with them.", "The remaining notes are on the crystal's structure and ground state.", "In r²SCAN, a gap as narrow as this crystal's is often half the real one, or less."]}, "run_times": {"this_property": ["r²SCAN DFPT Γ-point phonons, permittivity and Born charges with their ground state (16 atoms, 5×5×5 k-mesh, 9×9×9 k-mesh for the density and further k-points of its own for the field's response): 3.8 min on 16 vCPUs (AMD EPYC).", "r²SCAN single point with band energies (16 atoms, 4×4×4 k-mesh, bands at 56 k-points): 13 s on 16 vCPUs (AMD EPYC).", "r²SCAN single point with band energies (16 atoms, 4×4×4 k-mesh, bands at 10 k-points): 20 s on 4 vCPUs (Intel Xeon).", "Together these used 66 vCPU-minutes."]}}